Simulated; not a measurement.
{"formula": "Ti5NbC5", "space_group": "C2/m", "property": "surface energy and work function", "of": {"face": "(2 0 -1)", "terminations": ["Ti3C2, with Ti at 2.07 Å beneath it as cut", "Ti, with NbC3 at 0.11 Å beneath it as cut"]}, "method": {"name": "r²SCAN on a slab", "program": "dft", "known_error": "In our r²SCAN tests, work functions were 0.2 eV too low on average and up to 0.7 (37 faces of 16 crystals), and five elements' mean surface energies within 21% of measurement; compounds' are untested."}, "notes": ["The surface stress is rough: in our test on one face of a metal, it went from 0.8 to 1.9 N/m with the mesh and the thickness.", "The cut breaks 28.1 Ti–Ti (2.96 to 3.22 Å), 14.1 Ti–C (2.04 to 2.21 Å), 14.1 Ti–Nb (3.04 to 3.08 Å) and 3.5 Nb–C (2.21 Å) bonds per nm², for the two new faces together.", "The slab's two sides differ, so its energy and stress are their means, and any pair of numbers is in the order of the terminations.", "The slab is bare and stoichiometric. A learned potential (PET-OMat) chose its cut and starting positions, from which r²SCAN relaxed it, with its middle held. A reconstruction may have been missed, and no other thickness was tried."], "structure": {"cell": {"a": 9.738, "b": 4.353, "c": 6.166, "beta": 108.46}, "sites": [["Ti", "2a", 0, 0, 0], ["Ti", "4i", 0.3221, 0, 0.1695], ["Ti", "4i", 0.3288, 0, 0.6532], ["Nb", "2c", 0, 0, 0.5], ["C", "2d", 0, 0.5, 0.5], ["C", "4i", 0.1683, 0, 0.3298], ["C", "4i", 0.1684, 0, 0.8395]], "relaxed_in": "r²SCAN", "starting_structure": "a calculated one from the Alexandria database", "slab": {"atoms": 33, "thickness_A": 13.1, "surface_cell": {"a": 4.35, "b": 6.89, "gamma": 71.6}}}, "values": {"mean_surface_energy_J_per_m2": 2.01, "work_function_eV": [3.91, 3.8], "mean_tensile_surface_stress_averaged_over_directions_N_per_m": 3.5, "outer_atoms_move_out_from_slab_middle_A": [{"C": 0.08, "Ti": -0.1}, {"Ti": -0.09}]}, "ground_state": {"method": "r²SCAN", "program": "dft", "energy_above_hull_meV_per_atom": 32, "magnetic_order": "none"}, "run_times": {"this_property": ["The learned potential PET-OMat, first guess at the structure, which DFT may not use (11 atoms): 12 s on 4 vCPUs (AMD EPYC).", "The learned potential PET-OMat, screening and relaxations of candidate slabs, 3 runs (at most 112 atoms): from 34 s (1 face) to 4.0 min (15 faces) on 16 vCPUs, summing to 5.5 min.", "r²SCAN relaxation in a fixed cell, 4 runs (cell with vacuum): from 35 s (22 atoms, 81 k-points, 6 steps) to 56 s (44 atoms, 36 k-points, 6 steps) on 16 vCPUs (AMD EPYC), summing to 3.0 min.", "r²SCAN single point, 5 runs: from 43 s (11 atoms, 2,028 k-points) to 2.9 min (55 atoms, 54 k-points, cell with vacuum) on 4 vCPUs, summing to 10 min.", "r²SCAN single point, 3 runs (cell with vacuum): from 33 s (22 atoms, 169 k-points) to 68 s (33 atoms, 104 k-points) on 16 vCPUs (AMD EPYC), summing to 2.3 min.", "Together these used 3.6 vCPU-hours.", "These runs were for 4 cuts of its faces together."]}}